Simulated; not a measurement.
{"series": "the O 1s line of O that is bonded to three Ti and two Hf at an interface, from that of the orthorhombic Hf₀.₅Zr₀.₅O₂ there, by the stack", "what_changes": "the stack, and the atom's own place and strain", "about": "These values are gathered from the members' own records, and the series may have further members that aren't given here. A pair of members is compared in the methods that have both. The methods disagree on it if two put it in opposite orders, each by more than any stated margin, and it's otherwise too close to tell if one is within that margin. Signs are counted likewise. A percentage is null where the mean size is within the margin. Agreement between methods doesn't show that they're right.", "quantities": [{"quantity": "its shift, in eV", "methods_and_checks": ["XPS binding energies by ΔSCF in VASP 6.6.1, with plane waves to 420 eV and PAW potentials, in the meta-GGA r²SCAN, the meta-GGA LAK and the GGA PBEsol, each self-consistent. A binding energy is the total energy with one core electron taken from one atom, less the ground state's, with the atoms held. The valence electrons relax about the hole. The hole is spherical and has no spin, and the other core electrons are frozen, so there are no multiplets, spin–orbit splittings, satellites or widths. The structures were relaxed beforehand in our DFT code's r²SCAN. The runs have the one k-point (¼, ¼, 0), 0.2 eV of Gaussian smearing and no spin. The electron goes to the Fermi level, so the cell stays neutral. The hole's periodic images are removed by this study's own model of a Gaussian charge between grounded plates, with the oxide's calculated optical permittivity. The metal's electrons screen the hole, partly on its own atom, whose gain is counted in the bands within about 1 eV of the Fermi level. Holes are made only in the metal and within about 5.5 Å of it, since in so small a cell a further one and its images can pull the oxide's conduction band down to the Fermi level. Each binding energy is calculated as a difference from the same line in a gas, and put on an absolute scale by the measured O 1s at 539.9 eV in H₂O (as given in Huang, J. Chem. Theory Comput., 20, 7990, 2024). A shift uses no measured value. Against measurements, this study's HSE06 values (r²SCAN's at metals) were off on average by 0.32 eV (28.4%) in 55 shifts of atoms at interfaces or defects (with the right sign in 50 of the 51 of 0.3 eV or more), 0.33 eV (12.1%) in 16 shifts between layers (with the right sign in 16 of the 16 of 0.3 eV or more) and 0.42 eV (42% of a typical shift of 1 eV) in 38 lines counted from another element's or from a metal's Fermi level. Our marks are 25% with nine right signs in ten for each of the first two groups, and 0.5 eV for the third. By those, the first misses. Without GeO₂'s values, whose miss led us to change Ge's PAW file, the first group was 0.29 eV (26.6%) off, and the first misses. 49 more measured values have no calculated one. A measured peak's assignment to a bonding is itself often inferred, and some were measured on another shell, as Ga's and Ge's 3d. Of the shifts in the first two groups, O's 12 were 0.50 eV (32.1%) off. As a test of the frozen core, HSE06's shifts between gas molecules were set against all-electron ΔSCF in PySCF: O 1s was, on average over 15 shifts, 0.02 eV (1%) off. Each value is one atom's, in one small model, and atoms of one bonding differ by a few tenths of an eV in a glass. The core is frozen but for the hole."], "members": [{"member": "O141 in a stack of orthorhombic Hf₀.₅Zr₀.₅O₂ between TiN(111) electrodes with 5.6 more O per nm², 1.5 Å outside the electrode's outer plane at interface 1", "note": "The oxide's first layer at interface 1 is polarised the other way, which makes a head-to-head wall about 5 Å in, with an extra O atom. The Zr atoms at the head-to-head wall can trap electrons, which then count in the charge state of a defect beside them. At a gate the oxide's mean line has the screening of up to three holes, which the metal screens unevenly, so it's uncertain by a few tenths of an eV.", "r²SCAN": 0.0, "LAK": 0.06, "PBEsol": -0.02}, {"member": "O348 in a stack of orthorhombic Hf₀.₅Zr₀.₅O₂ between TiN(111) electrodes, 1.3 Å outside the electrode's outer plane at interface 2", "note": "At a gate the oxide's mean line has the screening of up to three holes, which the metal screens unevenly, so it's uncertain by a few tenths of an eV.", "r²SCAN": -0.14, "LAK": -0.11, "PBEsol": -0.13}], "agreement": {"margin": 0.1, "all methods": {"on_each_member's_sign": {"agree": 1, "disagree": 0, "too_close_to_tell": 1}, "on_each_pair's_order": {"agree": 1, "disagree": 0}}, "LAK against r²SCAN": {"on_each_member's_sign": {"agree": 1, "disagree": 0, "too_close_to_tell": 1}, "on_each_pair's_order": {"agree": 1, "disagree": 0}, "mean_difference": 0.045, "mean_absolute_difference_as_percent_of_the_mean_size": null, "mean_absolute_difference_in_changes_between_members_as_percent_of_their_mean_size": 21.4}, "PBEsol against r²SCAN": {"on_each_member's_sign": {"agree": 1, "disagree": 0, "too_close_to_tell": 1}, "on_each_pair's_order": {"agree": 1, "disagree": 0}, "mean_difference": -0.005, "mean_absolute_difference_as_percent_of_the_mean_size": null, "mean_absolute_difference_in_changes_between_members_as_percent_of_their_mean_size": 21.4}}}]}